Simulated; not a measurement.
{"formula": "NaBaPO4", "space_group": "P3m1", "property": "spin–orbit splittings at the band edges", "method": {"name": "r²SCAN with spin–orbit coupling", "program": "dft", "known_error": "In our tests on 11 semiconductors with no atom heavier than tellurium, r²SCAN's split-off energies were typically 5% under the measured ones (in Carrier and Wei, arXiv:cond-mat/0403409), while its gaps are usually too narrow, and its spin splittings have had only one test against measurement (Sakano et al., arXiv:1205.3005)."}, "notes": ["The bands, and so the gap, were made self-consistent with spin–orbit coupling, with no atom moved.", "The remaining notes are on the crystal's structure and ground state.", "The gap in r²SCAN is typically 20 to 30% too narrow, by our tests."], "caution": "The crystal's structure or ground state is in some doubt; see the notes after the results.", "values": {"r²SCAN_gap_without_the_coupling_eV": 5.5, "r²SCAN_gap_with_the_coupling_eV": 5.51, "valence_top_at": "Γ", "conduction_bottom_at": "Γ", "valence_spin_splitting_meV": 0, "valence_spin_splitting_coefficient_α_eV_Å": "under 0.05", "conduction_spin_splitting_meV": 0, "conduction_spin_splitting_coefficient_α_eV_Å": "under 0.05"}, "structure": {"cell": {"a": 5.598, "c": 7.278}, "sites": [["Na", "1a", 0, 0, 0], ["Na", "1b", "1/3", "2/3", 0.1913], ["Ba", "1a", 0, 0, 0.4826], ["Ba", "1c", "2/3", "1/3", 0.8419], ["P", "1b", "1/3", "2/3", 0.7089], ["P", "1c", "2/3", "1/3", 0.2739], ["O", "1b", "1/3", "2/3", 0.4994], ["O", "1c", "2/3", "1/3", 0.4844], ["O", "3d", 0.1838, 0.8162, 0.7853], ["O", "3d", 0.8153, 0.1847, 0.1958]], "relaxed_in": "r²SCAN", "starting_structure": "a calculated one from the Materials Project"}, "ground_state": {"method": "r²SCAN", "program": "dft", "energy_above_hull_meV_per_atom": 0, "magnetic_order": "none"}, "notes_on_the_results": {"notes": ["Without the coupling, neither edge is a threefold level that lies clear of the other bands, so no split-off energy is given.", "Spins at the valence edge: the band's two branches lie within 1 meV of each other. Near Γ they have no splitting that is linear in k, or one with a coefficient under 0.05 eV Å.", "Spins at the conduction edge: the band's two branches lie within 1 meV of each other. Near Γ they have no splitting that is linear in k, or one with a coefficient under 0.05 eV Å. The fit gives about 0.009, which is too small to be resolved here.", "The remaining notes are on the crystal's structure and ground state.", "Learned potentials relaxed some other structures of this formula and put them higher, and DFT didn't calculate them, so one may still be lower."]}, "run_times": {"this_property": ["r²SCAN+SOC single point with band energies (14 atoms, 4×4×4 k-mesh, with a search for the band edges over many further k-points): 11 s on 16 vCPUs (AMD EPYC)."]}}